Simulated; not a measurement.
{"formula": "Sc2Se3", "space_group": "C2/c", "property": "surface energy and band edges", "of": {"face": "(0 1 0)", "termination": "ScSe2, with Sc2Se2 at 1.87 Å beneath it as cut"}, "method": {"name": "r²SCAN on a slab, with HSE06 for the band edges that are marked so", "program": "dft", "known_error": "In our tests on ten faces, ionisation energies were on average 0.4 eV off in HSE06 and 0.8 in r²SCAN, and up to 1.1 and 1.7 too low (MgO), and seven faces' affinities 0.3 and 0.4 eV off on average, and up to 0.9 and 1.2; the surface energy is untested."}, "notes": ["The cut breaks 9.5 Sc–Se (2.74 Å) bonds per nm², for the two new faces together.", "The slab is bare and stoichiometric. A learned potential (PET-OMat) chose its cut and starting positions, from which r²SCAN relaxed it, with its middle held. A reconstruction may have been missed."], "caution": "The crystal's structure or ground state is in some doubt; see the notes after the results.", "values": {"surface_energy_J_per_m2": 0.43, "ionisation_energy_eV": 5.48, "electron_affinity_eV": 4.56, "ionisation_energy_hse06_eV": 5.71, "electron_affinity_hse06_eV": 4.33, "gap_at_face_eV": 0.93, "tensile_surface_stress_averaged_over_directions_N_per_m": -0.4, "outer_atoms_move_out_from_slab_middle_A": {"Sc": -0.38, "Se": 0.08}}, "structure": {"cell": {"a": 6.744, "b": 11.489, "c": 6.634, "beta": 109.78}, "sites": [["Sc", "4e", 0, 0.2464, 0.25], ["Sc", "4e", 0, 0.5876, 0.25], ["Se", "4c", 0.25, 0.25, 0], ["Se", "8f", 0.2371, 0.4135, 0.5006]], "relaxed_in": "r²SCAN", "starting_structure": "a calculated one from the Alexandria database", "slab": {"atoms": 40, "thickness_A": 23.0, "surface_cell": {"a": 6.63, "b": 6.74, "gamma": 70.2}}}, "ground_state": {"method": "r²SCAN", "program": "dft", "energy_above_hull_meV_per_atom": 35, "magnetic_order": "none"}, "notes_on_the_results": {"notes": ["The remaining notes are on the crystal's structure and ground state.", "The crystal lies 35 meV per atom above another structure of this formula, one from the Materials Project in space group Fddd.", "At its size, the gap in r²SCAN is typically 20 to 40% too narrow, by our tests, and can be under half the real one."]}, "run_times": {"this_property": ["The learned potential PET-OMat, first guess at the structure, which DFT may not use (10 atoms): 8 s on 4 vCPUs (Intel Xeon).", "The learned potential PET-OMat, screening and relaxations of candidate slabs, 3 runs (at most 128 atoms): from 45 s (1 face) to 5.7 min (17 faces) on 16 vCPUs, summing to 7.2 min.", "r²SCAN relaxation in a fixed cell, 6 runs (cell with vacuum): from 18 s (40 atoms, 6 k-points, 4 steps) to 54 s (60 atoms, 9 k-points, 5 steps) on 16 vCPUs, summing to 3.6 min.", "r²SCAN single point, 9 runs: from 8 s (40 atoms, 4 k-points, cell with vacuum) to 36 s (60 atoms, 12 k-points, cell with vacuum) on 16 vCPUs, summing to 2.7 min.", "r²SCAN single point, 3 runs: from 32 s (10 atoms, 150 k-points) to 77 s (30 atoms, 9 k-points, cell with vacuum) on 4 vCPUs (Intel Xeon), summing to 2.6 min.", "r²SCAN single point with band energies, 3 runs (cell with vacuum): from 54 s (40 atoms, 25 k-points, bands at 20 k-points) to 78 s (60 atoms, 12 k-points, bands at 17 k-points) on 16 vCPUs, summing to 3.1 min.", "r²SCAN single point with band energies, 2 runs (10 atoms, bands at 1 k-point): 8 s (4×4×4 k-mesh) and 10 s (100 k-points) on 4 vCPUs (Intel Xeon).", "HSE06 single point with band energies (10 atoms, 4×4×4 k-mesh, bands at 2 k-points): 37 s on 16 vCPUs (AMD EPYC).", "HSE06 single point, 3 runs (cell with vacuum): from 47 s (30 atoms, 9 k-points) to 83 s (40 atoms, 6 k-points) on 16 vCPUs (AMD EPYC), summing to 3.4 min.", "Together these used 5.7 vCPU-hours.", "These runs were for 3 cuts of its faces together."]}}